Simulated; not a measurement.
{"formula": "CaLaRh2N2", "space_group": "P-4m2", "property": "relaxed structure and formation energy", "method": {"name": "r²SCAN", "program": "dft", "known_error": "On compounds other than oxides and halides in our tests, it missed measured formation enthalpies by 0.06 eV per atom and volumes by 1.6% on average. Its competing phases and elements may have used any of our builds. Put on one zero, their energies agreed within 0.13 meV per atom in nine of ten, but about one magnetic run in fifty ended in another state."}, "notes": ["A learned potential took the relaxation's first steps, and DFT finished it. No distortion of lower symmetry was looked for, except any that an order of spins or orbitals brings, so the crystal may be unstable against one.", "The hull is built from a list of measured and predicted phases of these elements, in the same method. Most of those were relaxed by a learned potential and then loosely by DFT, which in a few left the potential's cell as it was.", "In our tests the cohesive energies of 22 transition metals missed by 0.4 eV per atom on average, and a compound carries its elements' errors in proportion.", "The states at the Fermi level are averaged over about 0.1 eV.", "The formation energy is relative to fcc Ca, double hcp La, fcc Rh and N₂ molecules.", "Our list of phases has no other structure of this formula, so none was compared."], "values": {"formation_energy_eV_per_atom": -0.875, "energy_above_hull_meV_per_atom": 0, "cohesive_energy_eV_per_atom": 5.29, "band_gap_eV": 0.0, "states_at_fermi_level_per_eV_per_atom": 0.34, "unenhanced_sommerfeld_coefficient_mJ_per_K2_per_mol_of_atoms": 0.8, "density_g_per_cm3": 6.67, "volume_Å3_per_atom": 17.13, "magnetic_order": "none", "dimensions_of_bonding": 3, "is_polar": false, "nearest_neighbours_Å": {"Rh–N": 1.89, "Ca–N": 2.57, "La–N": 2.65}, "neighbours": {"Ca": "4 N at 2.57 Å, 8 Rh at 3.19 Å and 2 La at 3.60 Å [CaN₄ tetrahedron, angles 95 to 117°]", "La": "4 N at 2.65 Å, 8 Rh at 3.26 Å, 2 Ca at 3.60 Å and 4 La at 3.78 Å [LaN₄ tetrahedron, angles 91 to 120°]", "Rh": "2 N at 1.89 Å (180° apart), 4 Ca at 3.19 Å and 4 La at 3.26 Å", "N": "2 Rh at 1.89 Å (180° apart), 2 Ca at 2.57 Å and 2 La at 2.65 Å [NRh₂Ca₂La₂ octahedron, angles 87 to 95°]"}, "shortest_distances_of_other_pairs_Å": {"Rh–Rh": 3.48, "Ca–Ca": 3.78}, "lowest_mixture_of_other_formulas": [{"formula": "CaRhN", "space_group": "P4_2/mmc", "share_of_atoms": 0.5, "formation_energy_eV_per_atom": -0.718, "structure_is_from": "Alexandria"}, {"formula": "LaN", "space_group": "I4mm", "share_of_atoms": 0.333, "formation_energy_eV_per_atom": -1.531, "structure_is_from": "our own calculations"}, {"formula": "Rh", "share_of_atoms": 0.167}], "energy_above_that_mixture_meV_per_atom": -6}, "structure": {"cell": {"a": 3.778, "c": 7.202}, "sites": [["Ca", "1a", 0, 0, 0], ["La", "1d", 0, 0, 0.5], ["Rh", "2f", 0.5, 0.5, 0.2413], ["N", "2g", 0, 0.5, 0.2411]], "relaxed_in": "r²SCAN", "before_relaxation": {"source": "a calculated one from the Open Quantum Materials Database", "space_group": "P-4m2", "cell": {"a": 3.809, "c": 7.124}, "sites": [["Ca", "1a", 0, 0, 0], ["La", "1d", 0, 0, 0.5], ["Rh", "2f", 0.5, 0.5, 0.241], ["N", "2g", 0, 0.5, 0.2417]]}}, "notes_on_the_results": {"notes": ["Through its 4 N, Ca shares edges with 2 La, and corners with 4 Ca (Ca–N–Ca 95°) and 4 La. Through its 4 N, La shares edges with 2 Ca, and corners with 4 Ca and 4 La (La–N–La 91°). That count leaves out Rh.", "The LaN in the mixture lies 12 meV per atom below a measured form, which is in space group Fm-3m (COD 1537959).", "No lower state came from starting with parallel spins."]}, "run_times": {"relaxation_and_ground_state": ["The learned potential PET-MAD, first guess at the structure, which DFT may not use (6 atoms): 11 s on 4 vCPUs (Intel Xeon).", "r²SCAN single point, 5 runs (6 atoms): from 7 s (294 k-points, light settings) to 16 s (810 k-points) on 4 vCPUs (AMD EPYC), summing to 63 s.", "r²SCAN relaxation (6 atoms, 384 k-points, 7 steps): 24 s on 4 vCPUs (AMD EPYC).", "r²SCAN relaxation (6 atoms, 810 k-points, 5 steps): 14 s on 16 vCPUs (AMD EPYC).", "r²SCAN single point with band energies (6 atoms, 432 k-points, bands at 205 k-points): 38 s on 4 vCPUs (AMD EPYC).", "Together these used 13 vCPU-minutes."]}}